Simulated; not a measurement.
{"formula": "Mg2CdZnO4", "space_group": "I-42m", "property": "point defect", "of": {"defect": "In on Cd's site"}, "method": {"name": "DD-RSH-CAM supercell at one k-point, with the atoms held where r²SCAN left them after a search in PBEsol, and corrected for its size", "program": "VASP 6.6.1, with our DFT code for the band gap and the permittivities, and pydefect 0.10.1 for the correction", "known_error": "Seventeen donors' levels were 0.19 eV from measured ones on average, but the six deeper than 0.1 eV were 0.4 off and the worst 1.7."}, "notes": ["Charges from +1 to −1 were calculated, in a supercell of 80 atoms whose images lie 10.4 Å apart. There, at one mean-value k-point, away from Γ, VASP relaxed nine defect structures with PBEsol, and then, with r²SCAN, the best at each charge that the defect held. A relaxation stops, often at its first step in the second functional, once it is predicted to gain under 4 meV more in the first or 8 meV in the second, and that gain is counted. One that runs out of steps may have up to 50 meV left. The size correction (after Kumagai and Oba) uses a static permittivity of 7.2 to 7.5 by axis.", "The remaining notes are on the crystal's structure and ground state.", "The gap of an oxide of Zn, Cd, In or tetravalent Sn in r²SCAN is often half the real one."], "caution": "Some of these results are doubtful; see the notes after them.", "values": {"stable_charges": null, "transition_levels": null}, "structure": {"cell": {"a": 4.707, "c": 9.241}, "sites": [["Mg", "4d", 0, 0.5, 0.25], ["Cd", "2a", 0, 0, 0], ["Zn", "2b", 0, 0, 0.5], ["O", "8i", 0.2304, 0.2304, 0.3649]], "relaxed_in": "r²SCAN", "starting_structure": "a calculated one from the Alexandria database"}, "ground_state": {"method": "r²SCAN", "program": "our DFT code", "energy_above_hull_meV_per_atom": 99, "magnetic_order": "none"}, "notes_on_the_results": {"notes": ["VASP then ran DD-RSH-CAM on two of the defect's structures and on the perfect cell, with the atoms held. Those are the states that were stable in r²SCAN or might become so, and the hybrid hasn't tested any other charge. The valence-band top is the perfect cell's highest level, moved by r²SCAN's step from its k-point to the true top, and the gap of 4.6 eV is DD-RSH-CAM's by our DFT code. DD-RSH-CAM's share of exact exchange falls from 100% at short range to 27% at long range, which is the inverse of the crystal's electronic permittivity, and is half way between at 0.4 Å.", "Its levels in DD-RSH-CAM aren't settled, since at a charge of 0 a carrier has a wide orbital, which in so small a cell gains up to 0.5 eV too much by exchange with itself.", "Counting from the valence-band top, the study from r²SCAN's energies, in HSE06's gap of 3.0 eV, has (+1/0) shallow, about 0.071 eV from the conduction-band bottom by a hydrogen-like model.", "These further numbers aren't settled. By DD-RSH-CAM's own states, at +1 and 0, (+1/0) lies 0.11 eV below the conduction-band bottom. The energy of so spread an electron depends on the cell. At its one k-point, the perfect crystal's lowest empty level lies 0.64 eV above the conduction-band bottom, and the electron gains up to 0.48 eV by exchange with itself."]}, "run_times": {"this_property": ["Our DFT code, r²SCAN DFPT permittivity and Born charges with their ground state (8 atoms, 128 k-points, further k-points of its own for the field's response): 32 s on 4 vCPUs (AMD EPYC).", "Our DFT code, RPA@r²SCAN dielectric matrix at one q-point with its ground state (8 atoms, 9 k-points, 919 empty bands, 150 eV screening cutoff): 16 s on 16 vCPUs (Intel Xeon).", "Our DFT code, DD-RSH-CAM single point (8 atoms, 5×5×5 k-mesh): 21 s on 16 vCPUs (Intel Xeon).", "Our DFT code, DD-RSH-CAM's screened stand-in single point with band energies (8 atoms, 5×5×5 k-mesh, bands at 1 k-point): 25 s on 16 vCPUs (Intel Xeon).", "Our DFT code, r²SCAN single point (8 atoms, 5×5×5 k-mesh): 4 s on 4 vCPUs (AMD EPYC 9R45).", "Our DFT code, HSE06 single point with band energies (8 atoms, 5×5×5 k-mesh, bands at 1 k-point): 26 s on 16 vCPUs (Intel Xeon).", "Our DFT code, r²SCAN single point with band energies (8 atoms, 6×6×6 k-mesh, bands at 4 k-points): 7 s on 4 vCPUs (Intel Xeon).", "Our DFT code, r²SCAN DFPT Γ-point phonons, permittivity and Born charges with their ground state (8 atoms, 128 k-points, further k-points of its own for the field's response): 39 s on 4 vCPUs (AMD EPYC).", "pydefect, finite-size charge corrections, 9 runs: 2 to 3 s each on 4 vCPUs (AMD EPYC), summing to 25 s.", "Its runs, timed or not, include those on the perfect crystal, and the semilocal search for the defect's structures."]}}